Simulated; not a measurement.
{"formula": "MoTeS", "space_group": "R3m", "property": "Bader charges", "method": {"name": "r²SCAN+rVV10, with Bader's analysis of the density", "program": "our DFT code", "known_error": "In our tests on over 100 crystals, our DFT code's and VASP's mean charges of an element differed by 0.01 e in the median, and by about 0.3 e at most, in perchlorates, where our DFT code's match a calculation with all the electrons."}, "notes": ["A Bader charge is not an oxidation state: in a salt it's usually smaller, and in an alloy it also counts how the atoms share the space.", "Our own script averages the atoms' charges, and gives any maximum of the density on a bond between two like atoms of a non-metal or metalloid to those atoms.", "The values leave out spin–orbit coupling.", "The remaining notes are on the crystal's structure and ground state.", "Without spin–orbit coupling, a narrow gap in r²SCAN+rVV10 of a compound of Sb, Te, Hg or Tl can be too wide as well as too narrow."], "values": {"mean_charges_e": {"Mo": 1.0, "Te": -0.23, "S": -0.76}, "mean_basin_volumes_Å3": {"Mo": 14.3, "Te": 27.3, "S": 22.3}}, "structure": {"cell": {"a": 3.355, "c": 19.643}, "sites": [["Mo", "3a", 0, 0, 0], ["Te", "3a", 0, 0, 0.4298], ["S", "3a", 0, 0, 0.2588]], "relaxed_in": "r²SCAN+rVV10", "starting_structure": "a calculated one from the Open Quantum Materials Database"}, "ground_state": {"method": "r²SCAN+rVV10", "program": "our DFT code", "energy_above_hull_meV_per_atom": 56, "magnetic_order": "none"}, "run_times": {"this_property": ["Our DFT code, r²SCAN+rVV10 single point with Bader charges (3 atoms, 722 k-points): 13 s on 4 vCPUs (AMD EPYC)."]}}